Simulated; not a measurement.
{"formula": "CuAlS2", "space_group": "I-42d", "property": "core-level shift in X-ray photoemission", "of": {"line": "Al 2p", "reference": "aluminium, in space group 225"}, "method": {"name": "r²SCAN without spin–orbit coupling, with a core electron taken out of one atom in a supercell of 64 atoms, and the valence electrons relaxed (ΔSCF). Our own script subtracts the reference crystal's result", "program": "VASP 6.6.1, with our DFT code and pydefect 0.10.1 for a charged supercell's images", "known_error": "In our tests on 31 lines of mostly covalent crystals with a gap and no oxygen or halogen, it missed the measured shifts by 0.3 eV on average, usually too high, and by about 0.9 in diamond, AlN and ZnS, while in ionic oxides most shifts were about 1 eV too high."}, "notes": ["The hole leaves the supercell charged. The screening part includes a correction of +0.33 eV for its periodic images, with the electrons' permittivity of 5.9 to 6.0 that our DFT code gives in r²SCAN.", "Counted from the valence band's top, as the known error's measurements of such crystals are too, a shift tells as much of that top as of the atom's charge. Counted from the Fermi level, as most spectra are, the line would lie higher by up to that top's real distance from the conduction band. The top is r²SCAN's, whose error differs between kinds of state, so a small shift between two crystals with unlike tops may be the functional's.", "A positive shift is a higher binding energy than the reference's. The initial-state part is from the level's depth in the ground state, and the screening part is positive where the hole is screened less well than in the reference. Satellites, vibrations and surfaces are left out.", "The level's depth is from the crystal's own cell, and the screening part from two runs of the supercell with the same settings, with the hole and without. There the hole's atom is a species of its own, and the others may have softer PAW files.", "The reference was calculated at its measured structure.", "The remaining notes are on the crystal's structure and ground state.", "r²SCAN puts Cu's and Ag's filled d levels too high, so such a compound's gap is typically 0.6 to 1.1 eV too narrow, and can close."], "values": {"binding_energy_from_the_valence_band_top_eV": 73.99, "binding_energy_shift_eV": 1.29, "initial_state_part_eV": 0.25, "screening_part_eV": 1.04, "counted_from": "the valence band's top", "reference_counted_from": "the Fermi level"}, "structure": {"cell": {"a": 5.295, "c": 10.475}, "sites": [["Cu", "4a", 0, 0, 0], ["Al", "4b", 0, 0, 0.5], ["S", "8d", 0.2569, 0.25, 0.125]], "relaxed_in": "r²SCAN", "starting_structure": "a measured one from the Crystallography Open Database"}, "ground_state": {"method": "r²SCAN", "program": "our DFT code", "energy_above_hull_meV_per_atom": 0, "magnetic_order": "none"}, "run_times": {"this_property": ["Our DFT code, r²SCAN DFPT permittivity and Born charges with their ground state (8 atoms, 147 k-points, 147-point k-mesh for the density and further k-points of its own for the field's response): 8 s on 16 vCPUs (AMD EPYC).", "pydefect, image-charge correction: 1 s on 4 vCPUs (AMD EPYC).", "Its runs, timed or not, include those on its reference."]}}